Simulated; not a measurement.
{"formula": "TiWFe4", "space_group": "F-43m", "property": "orbital make-up of the electronic states", "method": {"name": "r²SCAN, with Löwdin's projections of the states", "program": "our DFT code", "known_error": "In our tests on 61 crystals, our DFT code and VASP agreed within 0.05 eV on a centre and 1 point on a share nine times in ten, but another choice of orbitals often changes a share by 10 to 60% of itself, and typically moves a centre by 0.1 eV, or by 0.3 for an early metal's d and 0.7 for a metal's p."}, "notes": ["Our DFT code projects the states on free atoms' orbitals, made orthogonal by Löwdin's method, and our own script averages over energy, so counts and shares are approximate.", "A shell's centre is the mean energy of the middle 80% of its filled states, over all its element's atoms, and its marks are the means around their 10% and 90% points. Its count includes its share of the bonds, so a formally empty shell has one too.", "Energies are from the Fermi level, and states are counted down to −12 eV, or −17 for Ti 3d and W 5d. A shell may have gaps between its marks, so its centre is a mean and needn't be a level. Weight in a distant band can pull a mark far out, and the centre too.", "Densities of states are of both spins, and are converged to about 5%, except beside narrow peaks and in dips. Those at the Fermi level are averaged over about 0.1 eV, so beside a steep edge they take in its tail.", "The rest of the states lies in shells that aren't named, such as most elements' outer s, or in no orbital, as between the atoms. Most metals' empty p shells aren't projected on, so their neighbours' counts and shares take in part of that weight.", "These states are calculated without spin–orbit coupling, which would split W 5d.", "The remaining notes are on the crystal's structure and ground state.", "r²SCAN puts the magnetic metals Cr, Fe and Co too low in energy beside many of their compounds, so one that has been made can seem unstable, most of all where that element is among its competing phases.", "r²SCAN can give a metal moments that are too large, or that the real one lacks, and can choose the wrong order."], "values": {"filled_shells": {"Ti 3d": {"electrons_per_atom": 2.9, "centre_eV": -1.92, "lower_mark_eV": -4.5, "upper_mark_eV": -0.3}, "W 5d": {"electrons_per_atom": 5.1, "centre_eV": -2.38, "lower_mark_eV": -4.6, "upper_mark_eV": -0.3}, "Fe 3d": {"electrons_per_atom": 6.7, "centre_eV": -2.68, "lower_mark_eV": -4.6, "upper_mark_eV": -1.0}}, "states_at_the_fermi_level_per_eV_per_atom": 1.12, "mean_states_per_eV_per_atom_in_ranges_from_the_fermi_level": {"−1.5 to 0 eV": 1.11, "−0.3 to 0 eV": 1.04, "0 to 0.3 eV": 0.82, "0 to 1.5 eV": 0.92}, "shares_at_the_fermi_level_percent": {"Fe 3d": 39, "W 5d": 32, "Ti 3d": 20, "the rest": 9}, "states_at_the_fermi_level_per_eV_per_atom_of_its_element": {"Ti 3d": 1.35, "W 5d": 2.13, "Fe 3d": 0.66}}, "structure": {"cell": {"a": 6.77}, "sites": [["Ti", "4a", 0, 0, 0], ["W", "4c", 0.25, 0.25, 0.25], ["Fe", "16e", 0.6247, 0.6247, 0.6247]], "relaxed_in": "r²SCAN", "starting_structure": "a calculated one from the Alexandria database"}, "ground_state": {"method": "r²SCAN", "program": "our DFT code", "energy_above_hull_meV_per_atom": 133, "magnetic_order": "ferromagnetic"}, "notes_on_the_results": {"notes": ["Within 1.5 eV of the Fermi level the density of states, per eV and atom and averaged over about 0.1 eV, is highest (2.25) at the lower end of that range. Within 1.5 eV of the Fermi level it is lowest (0.47) at −0.60 eV."]}, "run_times": {"this_property": ["Our DFT code, r²SCAN single point with density of states (6 atoms, 9×9×9 k-mesh, 17×17×17 k-mesh for the density of states, spin-polarised): 83 s on 4 vCPUs (AMD EPYC)."]}}